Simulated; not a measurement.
{"formula": "SrGeTeO6", "space_group": "P312", "property": "vacancy", "of": {"defect": "O vacancy", "charge": 0}, "method": {"name": "r²SCAN supercell, relaxed in a fixed cell", "program": "dft", "known_error": "In 25 pure metals the vacancy's energy was 0.3 eV from the measured one on average and up to 1.1 eV off, and O's in twelve oxides 0.8 eV and up to 1.9; no alloy or metallic compound was checked, and of magnetic compounds only two oxides, whose O vacancies were 0.3 and 0.9 eV too high."}, "notes": ["It is in a supercell of 72 atoms that repeats every 10.2 Å.", "In the compound the chemical potential of O is at most its element's, and wherever it is lower, the vacancy costs less by as much.", "Only the neutral defect was calculated, though in a crystal with a gap a charged one may cost less.", "The values leave out spin–orbit coupling.", "The remaining notes are on the crystal's structure and ground state.", "The gap in r²SCAN is typically 20 to 30% too narrow, by our tests."], "structure": {"cell": {"a": 5.079, "c": 5.442}, "sites": [["Sr", "1a", 0, 0, 0], ["Ge", "1d", "1/3", "2/3", 0.5], ["Te", "1f", "2/3", "1/3", 0.5], ["O", "6l", 0.004, 0.3823, 0.6977]], "relaxed_in": "r²SCAN", "starting_structure": "a measured one from the Crystallography Open Database"}, "values": {"formation_energy_with_its_atom_put_in_its_element_eV": 3.09, "the_same_with_no_atom_moved_eV": 4.24, "element_as": "O₂ molecules", "change_of_net_moment_muB": 0.0}, "ground_state": {"method": "r²SCAN", "program": "dft", "energy_above_hull_meV_per_atom": 0, "magnetic_order": "none"}, "notes_on_the_results": {"notes": ["Relaxing moves the nearest atoms: 1 Ge by 0.37 Å outwards; 1 Te by 0.23 Å inwards.", "The crystal's gap in r²SCAN is 4.00 eV, and the vacancy leaves 2.0 electrons in it, about 1.4 eV above the valence band. Further filled levels lie up to about 0.3 eV above the valence band.", "A learned potential (PET-OMat) gave DFT its first guess, and found no other low minimum by pushing the atoms around this vacancy. From the undistorted crystal, DFT reached the same energy."]}, "run_times": {"this_property": ["The learned potential PET-OMat, relaxations of a supercell with a vacancy (71 atoms, 1 defect position): 59 s on 16 vCPUs (AMD EPYC).", "r²SCAN relaxation in a fixed cell, 2 runs (2×2×2 k-mesh): 32 s (71 atoms, 7 steps) and 37 s (72 atoms, 5 steps) on 16 vCPUs (AMD EPYC).", "r²SCAN single point, 3 runs (71 atoms): from 32 s (2×2×2 k-mesh, spin-polarised) to 52 s (3×3×3 k-mesh) on 16 vCPUs, summing to 2.2 min.", "r²SCAN single point (9 atoms, 6×6×6 k-mesh): 10 s on 4 vCPUs (Intel Xeon Platinum 8488C).", "r²SCAN single point, 2 runs (71 atoms, 2×2×2 k-mesh): 14 s and 39 s (spin-polarised) on 16 vCPUs (AMD EPYC).", "r²SCAN single point (71 atoms, 2×2×2 k-mesh, spin-polarised): 4 s on one H100 GPU.", "r²SCAN relaxation in a fixed cell (71 atoms, 2×2×2 k-mesh, 11 steps): 2.6 min on 4 vCPUs (AMD EPYC).", "Together these used 95 vCPU-minutes and 4 s of an H100.", "Its runs, timed or not, include those on the perfect crystal, but not any shared ones behind its element's energy."]}}